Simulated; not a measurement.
{"formula": "La2MgRhO6", "space_group": "P2_1/c", "property": "effective masses", "method": {"name": "r²SCAN without spin–orbit coupling or phonons, as the bare bands' conductivity masses, averaged over each edge's carriers at 300 K", "program": "The DFT code and BoltzTraP2 26.3.1", "known_error": "Our tests don't cover masses that fail their checks, or that are from a gap under 0.1 eV."}, "notes": ["Carrier masses, by BoltzTraP2 on the DFT code's bands in r²SCAN without spin–orbit coupling, whose gap is 0.08 eV. They are averaged over the carriers in all of a band edge's valleys at 300 K, with one relaxation time. Below, k is in the reciprocal axes of the conventional cell. The figures in these notes are only a guide, and aren't given as values.", "The remaining notes are on the crystal's structure and ground state.", "r²SCAN can choose the wrong magnetic order, or give one to a crystal that really has none."], "caution": "Some of these results are doubtful; see the notes after them.", "structure": {"cell": {"a": 5.583, "b": 5.621, "c": 9.595, "beta": 125.2}, "sites": [["La", "4e", 0.2393, 0.0388, 0.7487], ["Mg", "2a", 0, 0, 0], ["Rh", "2d", 0.5, 0, 0.5], ["O", "4e", 0.1673, 0.2113, 0.4549], ["O", "4e", 0.2531, 0.7176, 0.459], ["O", "4e", 0.3319, 0.0162, 0.2538]], "relaxed_in": "r²SCAN", "starting_structure": "a measured one from the Crystallography Open Database"}, "values": {"electron_mass_mₑ": null, "hole_mass_mₑ": null}, "ground_state": {"method": "r²SCAN", "program": "dft", "energy_above_hull_meV_per_atom": 0, "magnetic_order": "ferromagnetic", "kind_of_order_is_decided_in_this_method": false}, "notes_on_the_results": {"notes": ["Electrons, whose edge lies at the zone-boundary point k = (0.5, 0, 0): 1.59 mₑ at 5° from c, 4.16 along b and 6.11 at 5° from the normal to the bc plane, with a harmonic mean of 2.90. Their density-of-states mass, that of one band with both spins which would hold as many carriers as all their valleys do, is 1.98 mₑ. At the edge's own wavevector, the next band of its spin lies 0.36 eV higher. Among the states within 0.1 eV of the edge, that vertical distance falls to about 0.08 eV. The other spin's edge lies about 2.31 eV higher.", "Holes, whose edge lies at a point near k = (0.5, 0.4, −0.12): 3.74 mₑ along b, 4.43 at 16° from a and 10.2 at 16° from the normal to the ab plane, with a harmonic mean of 5.08. Their density-of-states mass, that of one band with both spins which would hold as many carriers as all their valleys do, is 5.82 mₑ. At the edge's own wavevector, the next band of its spin lies 0.05 eV lower. Among the states within 0.1 eV of the edge, that vertical distance falls to zero. The other spin's edge lies about 0.18 eV lower.", "With a gap under 0.1 eV the masses are unsure, since a slight error in the levels could close it, or change a light mass greatly.", "The remaining notes are on the crystal's structure and ground state.", "The magnetic order is undecided, since the lowest states are too close to rank with confidence.", "The gap depends on the order: in r²SCAN and on the same k-points, another state, with opposed spins and no net moment, has a gap of 0.28 eV.", "Without a U, the gap in r²SCAN of a compound with moments on an open d shell can be several times too narrow.", "The ground state leaves out spin–orbit coupling, which is strong on Rh, and can change or remove the moments, and with them the order and any gap."]}, "run_times": {"this_property": ["r²SCAN single point with band energies, 6 runs (20 atoms, 448 k-points, spin-polarised): from 64 s (bands at 67 k-points) to 3.0 min (bands at 289 k-points) on 16 vCPUs, summing to 12 min.", "BoltzTraP2, band interpolation and Boltzmann transport (20 atoms, 10 bands, 583 irreducible k-points): 8 s on 4 vCPUs (AMD EPYC).", "Together these used 3.3 vCPU-hours."]}}